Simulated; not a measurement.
{"formula": "Nd3TaO7", "space_group": "C222_1", "property": "second-order optical susceptibility", "method": {"name": "r²SCAN perturbation theory to third order, for the electrons at low frequency with the ions held", "program": "Our DFT code, with our own scripts for the figures over directions", "known_error": "In our tests on 17 crystals with gaps over 1.5 eV in r²SCAN, a main entry was typically 15% from the one measured with infrared light and at worst 3 times it, in NaNO₂, and small entries were far rougher."}, "notes": ["The response has local fields but no excitons, and keeps r²SCAN's own gap, which is about 4.1 eV on its k-mesh, though a mesh can miss the band edges.", "d is half of χ⁽²⁾, in Voigt's notation with x, y and z along a, b and c. Symmetry, and Kleinman's at low frequency, gives the entries that aren't listed, and all change sign in the inverted crystal.", "A powder's d is Kurtz and Perry's root mean square over orientations, which ignores phase matching. The largest d is a size, without its sign.", "Miller's ratio is the powder's d over the cube of the mean linear susceptibility.", "The tests that give the known error had no compound of Nd.", "The values leave out spin–orbit coupling.", "The remaining notes are on the crystal's structure and ground state.", "Nd is calculated as trivalent, with its 4f electrons held in the core, so their moment and levels are left out. Its PAW file is pslibrary's, regenerated with an added f projector that was set by agreement with VASP.", "The gap in r²SCAN is usually too narrow, but the 4f levels that are left out, above all Pr's and Tb's, can really lie inside a wide gap, and make the real one narrower still.", "With spin–orbit coupling a gap in r²SCAN is usually too narrow, so it needn't be nearer the real one than the gap without.", "The ground state's values with spin–orbit coupling are our DFT code's without it, plus the changes that VASP finds in r²SCAN, since our DFT code can't add it with our PAW files that hold 4f electrons in the core."], "caution": "The crystal's structure or ground state is in some doubt; see the notes after the results.", "structure": {"cell": {"a": 7.766, "b": 10.863, "c": 7.665}, "sites": [["Nd", "4a", -0.0335, 0, 0], ["Nd", "8c", 0.2326, 0.2689, 0.2588], ["Ta", "4a", 0.4985, 0, 0], ["O", "4b", 0, 0.1368, 0.25], ["O", "4b", 0, 0.442, 0.25], ["O", "4b", 0, 0.8704, 0.25], ["O", "8c", 0.1735, 0.3744, 0.5396], ["O", "8c", 0.1988, 0.3796, 0.9778]], "relaxed_in": "r²SCAN", "starting_structure": "a measured one from the Crystallography Open Database"}, "values": {"powder_d_pm_per_V": 0.14, "largest_d_with_pump_and_harmonic_polarised_alike_pm_per_V": 0.19, "light_polarised_for_that_d": "at θ = 55° from z and φ = 45° from x", "d_pm_per_V": {"d14": -0.16}, "refractive_indices_for_light_polarised": {"along a": 2.089, "along b": 2.099, "along c": 2.062}, "miller_ratio_pm_per_V": 0.004}, "ground_state": {"method": "r²SCAN", "program": "our DFT code", "energy_above_hull_meV_per_atom": 0, "magnetic_order_without_4f_moments": "none"}, "notes_on_the_results": {"notes": ["The remaining notes are on the crystal's structure and ground state.", "The ground state's band edges weren't searched for again with spin–orbit coupling, so its gap with that may be too wide."]}, "run_times": {"this_property": ["Our DFT code, r²SCAN DFPT Raman tensors and χ⁽²⁾ with their ground state (22 atoms, 18 k-points, 144-point k-mesh for the field's response in a reduced basis): 20 min on 16 vCPUs (AMD EPYC)."]}}